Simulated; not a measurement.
{"material": "amorphous Ta₀.₇Al₀.₃O₁.₈₉N₀.₂₁ on 4H-SiC", "family": "amorphous insulators on GaN and silicon carbide", "design": {"channel": "4H-SiC", "host": "Ta", "guest": "Al", "share": 0.3, "nitrogen": 0.1}, "what": "one periodic stack of amorphous Ta₀.₇Al₀.₃O₁.₈₉N₀.₂₁ and 4H-SiC(0001), with two interfaces", "formula": "Al9Ta21C120H24N8O66Si120", "method": "Quenched from the melt with the learned potential PET-MAD, and partly relaxed in r²SCAN with the channel's inner planes held. The barriers use this stack's line-up, HSE06 edges for the channel, and dielectric-dependent PBE0 edges for the vibrating glass. The channel is two mirrored halves, whose backs are capped with hydrogen and face each other across a gap.", "check_against_measurements": {"summary": "Barriers for holes were compared with 18 photoemission values from three groups, mostly of simple oxides on GaN. A change of insulator within one group's values was 0.63 eV off, against 1.03 eV for predicting no change, but among the metal oxides alone it was hardly better than predicting no change. Barriers for electrons failed the same check (1.6 eV off, no better than no change), and oxynitrides, the interface's own dipole and the other properties are unchecked.", "properties": {"barrier for holes": {"bar": "missed, with an error in a change of 0.63 eV, where 0.5 was allowed and predicting no change gives 1.03", "least_change_taken_as_resolved": "0.65 eV"}}, "failed": {"barrier for electrons": "an error in a change of 1.63 eV, against a bar of 0.50 and 1.60 for predicting no change"}}, "known_limit": "Against 12 measured cases on GaN and SiC, ten of this method's conduction edges were within about 0.8 eV, as often high as low. MgO's was about 3 eV too low, and that of an oxide of Al and Ti 1.5 eV too high. So a change in the barrier for electrons between insulators was no better than predicting none.", "caveats": ["By our own rule, a cell is partly crystallised if its cations' strongest Bragg peak is over half a perfect crystal's. Glassy ones have 0.15 to 0.4 of it, and some lie between.", "The hybrid's gaps of these glasses can miss those of real films by about 2 eV either way. Silica's is 9.9 eV against a measured 8.9 (Afanas'ev and Stesmans, 2000), and MgO's barriers on GaN are 2.3 eV for holes and 0.1 for electrons, against a measured 1.2 and 2.8 (Supardan and colleagues, 2019)."], "quench_ps": 14.1, "partly_crystallised": false, "strongest_bragg_peak_of_the_cations": 0.292, "barriers_ev": {"electrons": 0.281, "holes": 1.848}, "r2scan_gap_at_one_k_point_ev": 1.16, "largest_force_left_ev_angstrom": 0.061, "structure_from_learned_potential": {"lattice_angstrom": [[9.228, 5.328, 0.0], [-9.228, 5.328, 0.0], [0.0, 0.0, 45.113]], "sites_fractional": [["Si", 0.0054, 0.5064, 0.6073], ["Si", 0.1676, 0.8422, 0.607], ["Si", 0.998, 0.9996, 0.606], ["Si", 0.1623, 0.3339, 0.6059], ["Si", 0.3341, 0.6743, 0.6064], ["Si", 0.3336, 0.1817, 0.6116], ["Si", 0.4978, 0.5075, 0.6073], ["Si", 0.6676, 0.8418, 0.607], ["Si", 0.5002, 0.0047, 0.6077], ["Si", 0.6719, 0.3413, 0.6077], ["Si", 0.8374, 0.6695, 0.6071], ["Si", 0.834, 0.1703, 0.6071], ["C", 0.1684, 0.6741, 0.5932], ["C", 0.3353, 0.0112, 0.5955], ["C", 0.1658, 0.1679, 0.5937], ["C", 0.3311, 0.5042, 0.593], ["C", 0.5011, 0.8383, 0.5929], ["C", 0.5022, 0.3407, 0.5951], ["C", 0.6686, 0.6722, 0.595], ["C", 0.8339, 0.0035, 0.5924], ["C", 0.6668, 0.1714, 0.5941], ["C", 0.8375, 0.5046, 0.5931], ["C", 0.9996, 0.8354, 0.5924], ["C", 0.9988, 0.3378, 0.593], ["Si", 0.1668, 0.6679, 0.5515], ["Si", 0.3338, 0.0029, 0.5526], ["Si", 0.1669, 0.1664, 0.5519], ["Si", 0.3329, 0.5007, 0.5514], ["Si", 0.5002, 0.8342, 0.5514], ["Si", 0.4999, 0.334, 0.5525], ["Si", 0.667, 0.6675, 0.5521], ["Si", 0.8334, 0.0005, 0.5512], ["Si", 0.6665, 0.1674, 0.552], ["Si", 0.8342, 0.5007, 0.5515], ["Si", 0.9998, 0.8334, 0.5512], ["Si", 0.9995, 0.334, 0.5515], ["C", 0.1667, 0.5, 0.5378], ["C", 0.3333, 0.8333, 0.5378], ["C", 0.1667, 1.0, 0.5378], ["C", 0.3333, 0.3333, 0.5378], ["C", 0.5, 0.6667, 0.5378], ["C", 0.5, 0.1667, 0.5378], ["C", 0.6667, 0.5, 0.5378], ["C", 0.8333, 0.8333, 0.5378], ["C", 0.6667, 1.0, 0.5378], ["C", 0.8333, 0.3333, 0.5378], ["C", 0.0, 0.6667, 0.5378], ["C", 0.0, 0.1667, 0.5378], ["Si", 0.1667, 0.5, 0.4958], ["Si", 0.3333, 0.8333, 0.4958], ["Si", 0.1667, 1.0, 0.4958], ["Si", 0.3333, 0.3333, 0.4958], ["Si", 0.5, 0.6667, 0.4958], ["Si", 0.5, 0.1667, 0.4958], ["Si", 0.6667, 0.5, 0.4958], ["Si", 0.8333, 0.8333, 0.4958], ["Si", 0.6667, 1.0, 0.4958], ["Si", 0.8333, 0.3333, 0.4958], ["Si", 0.0, 0.6667, 0.4958], ["Si", 0.0, 0.1667, 0.4958], ["C", 0.1667, 0.6667, 0.4819], ["C", 0.3333, 0.0, 0.4819], ["C", 0.1667, 0.1667, 0.4819], ["C", 0.3333, 0.5, 0.4819], ["C", 0.5, 0.8333, 0.4819], ["C", 0.5, 0.3333, 0.4819], ["C", 0.6667, 0.6667, 0.4819], ["C", 0.8333, 0.0, 0.4819], ["C", 0.6667, 0.1667, 0.4819], ["C", 0.8333, 0.5, 0.4819], ["C", 0.0, 0.8333, 0.4819], ["C", 0.0, 0.3333, 0.4819], ["Si", 0.1667, 0.6667, 0.44], ["Si", 0.3333, 0.0, 0.44], ["Si", 0.1667, 0.1667, 0.44], ["Si", 0.3333, 0.5, 0.44], ["Si", 0.5, 0.8333, 0.44], ["Si", 0.5, 0.3333, 0.44], ["Si", 0.6667, 0.6667, 0.44], ["Si", 0.8333, 0.0, 0.44], ["Si", 0.6667, 0.1667, 0.44], ["Si", 0.8333, 0.5, 0.44], ["Si", 0.0, 0.8333, 0.44], ["Si", 0.0, 0.3333, 0.44], ["C", 1.0, 0.5, 0.4262], ["C", 0.1667, 0.8333, 0.4262], ["C", 0.0, 0.0, 0.4262], ["C", 0.1667, 0.3333, 0.4262], ["C", 0.3333, 0.6667, 0.4262], ["C", 0.3333, 0.1667, 0.4262], ["C", 0.5, 0.5, 0.4262], ["C", 0.6667, 0.8333, 0.4262], ["C", 0.5, 1.0, 0.4262], ["C", 0.6667, 0.3333, 0.4262], ["C", 0.8333, 0.6667, 0.4262], ["C", 0.8333, 0.1667, 0.4262], ["Si", 1.0, 0.5, 0.3842], ["Si", 0.1667, 0.8333, 0.3842], ["Si", 0.0, 0.0, 0.3842], ["Si", 0.1667, 0.3333, 0.3842], ["Si", 0.3333, 0.6667, 0.3842], ["Si", 0.3333, 0.1667, 0.3842], ["Si", 0.5, 0.5, 0.3842], ["Si", 0.6667, 0.8333, 0.3842], ["Si", 0.5, 1.0, 0.3842], ["Si", 0.6667, 0.3333, 0.3842], ["Si", 0.8333, 0.6667, 0.3842], ["Si", 0.8333, 0.1667, 0.3842], ["C", 0.1667, 0.6667, 0.3702], ["C", 0.3333, 0.0, 0.3702], ["C", 0.1667, 0.1667, 0.3702], ["C", 0.3333, 0.5, 0.3702], ["C", 0.5, 0.8333, 0.3702], ["C", 0.5, 0.3333, 0.3702], ["C", 0.6667, 0.6667, 0.3702], ["C", 0.8333, 0.0, 0.3702], ["C", 0.6667, 0.1667, 0.3702], ["C", 0.8333, 0.5, 0.3702], ["C", 0.0, 0.8333, 0.3702], ["C", 0.0, 0.3333, 0.3702], ["H", 0.1667, 0.6667, 0.3465], ["H", 0.3333, 0.0, 0.3465], ["H", 0.1667, 0.1667, 0.3465], ["H", 0.3333, 0.5, 0.3465], ["H", 0.5, 0.8333, 0.3465], ["H", 0.5, 0.3333, 0.3465], ["H", 0.6667, 0.6667, 0.3465], ["H", 0.8333, 0.0, 0.3465], ["H", 0.6667, 0.1667, 0.3465], ["H", 0.8333, 0.5, 0.3465], ["H", 0.0, 0.8333, 0.3465], ["H", 0.0, 0.3333, 0.3465], ["Si", 0.0023, 0.4975, 0.9988], ["Si", 0.1637, 0.8287, 0.9995], ["Si", 0.0017, 0.9979, 0.9986], ["Si", 0.1641, 0.3294, 0.9996], ["Si", 0.3321, 0.6649, 0.9996], ["Si", 0.3315, 0.1657, 0.9995], ["Si", 0.5042, 0.5029, 0.9985], ["Si", 0.6676, 0.8312, 0.001], ["Si", 0.5021, 0.0, 0.0013], ["Si", 0.6666, 0.3328, 0.9995], ["Si", 0.8321, 0.6671, 0.9992], ["Si", 0.8357, 0.1664, 0.0011], ["C", 0.1658, 0.6641, 0.0139], ["C", 0.3325, 0.9984, 0.0129], ["C", 0.168, 0.1665, 0.0139], ["C", 0.3333, 0.4982, 0.0125], ["C", 0.499, 0.8319, 0.0139], ["C", 0.4992, 0.3328, 0.0132], ["C", 0.6671, 0.6663, 0.0146], ["C", 0.8345, 0.9993, 0.0141], ["C", 0.6682, 0.1666, 0.0146], ["C", 0.835, 0.4993, 0.0124], ["C", 0.0, 0.8308, 0.0138], ["C", 0.0003, 0.3327, 0.0141], ["Si", 0.166, 0.6659, 0.0556], ["Si", 0.3328, 0.9997, 0.0556], ["Si", 0.1672, 0.1669, 0.0556], ["Si", 0.3334, 0.4995, 0.0551], ["Si", 0.4996, 0.8329, 0.0559], ["Si", 0.4996, 0.3335, 0.0553], ["Si", 0.6668, 0.6665, 0.0559], ["Si", 0.8339, 0.9998, 0.0558], ["Si", 0.667, 0.1668, 0.0561], ["Si", 0.8339, 0.5001, 0.0551], ["Si", 0.9998, 0.8327, 0.0554], ["Si", 0.0001, 0.3334, 0.0559], ["C", 0.1667, 0.5, 0.0696], ["C", 0.3333, 0.8333, 0.0696], ["C", 0.1667, 1.0, 0.0696], ["C", 0.3333, 0.3333, 0.0696], ["C", 0.5, 0.6667, 0.0696], ["C", 0.5, 0.1667, 0.0696], ["C", 0.6667, 0.5, 0.0696], ["C", 0.8333, 0.8333, 0.0696], ["C", 0.6667, 1.0, 0.0696], ["C", 0.8333, 0.3333, 0.0696], ["C", 0.0, 0.6667, 0.0696], ["C", 0.0, 0.1667, 0.0696], ["Si", 0.1667, 0.5, 0.1116], ["Si", 0.3333, 0.8333, 0.1116], ["Si", 0.1667, 1.0, 0.1116], ["Si", 0.3333, 0.3333, 0.1116], ["Si", 0.5, 0.6667, 0.1116], ["Si", 0.5, 0.1667, 0.1116], ["Si", 0.6667, 0.5, 0.1116], ["Si", 0.8333, 0.8333, 0.1116], ["Si", 0.6667, 1.0, 0.1116], ["Si", 0.8333, 0.3333, 0.1116], ["Si", 0.0, 0.6667, 0.1116], ["Si", 0.0, 0.1667, 0.1116], ["C", 0.1667, 0.6667, 0.1256], ["C", 0.3333, 0.0, 0.1256], ["C", 0.1667, 0.1667, 0.1256], ["C", 0.3333, 0.5, 0.1256], ["C", 0.5, 0.8333, 0.1256], ["C", 0.5, 0.3333, 0.1256], ["C", 0.6667, 0.6667, 0.1256], ["C", 0.8333, 0.0, 0.1256], ["C", 0.6667, 0.1667, 0.1256], ["C", 0.8333, 0.5, 0.1256], ["C", 0.0, 0.8333, 0.1256], ["C", 0.0, 0.3333, 0.1256], ["Si", 0.1667, 0.6667, 0.1675], ["Si", 0.3333, 0.0, 0.1675], ["Si", 0.1667, 0.1667, 0.1675], ["Si", 0.3333, 0.5, 0.1675], ["Si", 0.5, 0.8333, 0.1675], ["Si", 0.5, 0.3333, 0.1675], ["Si", 0.6667, 0.6667, 0.1675], ["Si", 0.8333, 0.0, 0.1675], ["Si", 0.6667, 0.1667, 0.1675], ["Si", 0.8333, 0.5, 0.1675], ["Si", 0.0, 0.8333, 0.1675], ["Si", 0.0, 0.3333, 0.1675], ["C", 1.0, 0.5, 0.1813], ["C", 0.1667, 0.8333, 0.1813], ["C", 0.0, 0.0, 0.1813], ["C", 0.1667, 0.3333, 0.1813], ["C", 0.3333, 0.6667, 0.1813], ["C", 0.3333, 0.1667, 0.1813], ["C", 0.5, 0.5, 0.1813], ["C", 0.6667, 0.8333, 0.1813], ["C", 0.5, 1.0, 0.1813], ["C", 0.6667, 0.3333, 0.1813], ["C", 0.8333, 0.6667, 0.1813], ["C", 0.8333, 0.1667, 0.1813], ["Si", 1.0, 0.5, 0.2233], ["Si", 0.1667, 0.8333, 0.2233], ["Si", 0.0, 0.0, 0.2233], ["Si", 0.1667, 0.3333, 0.2233], ["Si", 0.3333, 0.6667, 0.2233], ["Si", 0.3333, 0.1667, 0.2233], ["Si", 0.5, 0.5, 0.2233], ["Si", 0.6667, 0.8333, 0.2233], ["Si", 0.5, 1.0, 0.2233], ["Si", 0.6667, 0.3333, 0.2233], ["Si", 0.8333, 0.6667, 0.2233], ["Si", 0.8333, 0.1667, 0.2233], ["C", 0.1667, 0.6667, 0.2372], ["C", 0.3333, 0.0, 0.2372], ["C", 0.1667, 0.1667, 0.2372], ["C", 0.3333, 0.5, 0.2372], ["C", 0.5, 0.8333, 0.2372], ["C", 0.5, 0.3333, 0.2372], ["C", 0.6667, 0.6667, 0.2372], ["C", 0.8333, 0.0, 0.2372], ["C", 0.6667, 0.1667, 0.2372], ["C", 0.8333, 0.5, 0.2372], ["C", 0.0, 0.8333, 0.2372], ["C", 0.0, 0.3333, 0.2372], ["H", 0.1667, 0.6667, 0.2609], ["H", 0.3333, 0.0, 0.2609], ["H", 0.1667, 0.1667, 0.2609], ["H", 0.3333, 0.5, 0.2609], ["H", 0.5, 0.8333, 0.2609], ["H", 0.5, 0.3333, 0.2609], ["H", 0.6667, 0.6667, 0.2609], ["H", 0.8333, 0.0, 0.2609], ["H", 0.6667, 0.1667, 0.2609], ["H", 0.8333, 0.5, 0.2609], ["H", 0.0, 0.8333, 0.2609], ["H", 0.0, 0.3333, 0.2609], ["O", 0.8768, 0.5734, 0.7691], ["Ta", 0.4887, 0.8515, 0.6729], ["Ta", 0.6772, 0.6374, 0.9323], ["O", 0.8686, 0.3391, 0.911], ["Al", 0.8424, 0.0091, 0.6587], ["Al", 0.8372, 0.1091, 0.7839], ["N", 0.0215, 0.9995, 0.9624], ["Al", 0.8596, 0.9486, 0.8232], ["O", 0.1667, 0.8091, 0.9631], ["O", 0.4473, 0.0654, 0.8073], ["O", 0.564, 0.7423, 0.6933], ["Ta", 0.0097, 0.8218, 0.6731], ["O", 0.5228, 0.0177, 0.9638], ["O", 0.5031, 0.5961, 0.9076], ["O", 0.3059, 0.6045, 0.8628], ["O", 0.8382, 0.156, 0.6425], ["O", 0.2313, 0.8243, 0.8439], ["O", 0.7566, 0.2072, 0.7984], ["O", 0.3173, 0.7849, 0.6915], ["O", 0.3346, 0.2257, 0.6468], ["Ta", 0.9682, 0.7838, 0.7745], ["O", 0.5239, 0.5213, 0.963], ["O", 0.8896, 0.1347, 0.7459], ["O", 0.9098, 0.0954, 0.6937], ["O", 0.5544, 0.0186, 0.8544], ["N", 0.0236, 0.6639, 0.6885], ["O", 0.4973, 0.9884, 0.6437], ["O", 0.1681, 0.4801, 0.9136], ["O", 0.7015, 0.3662, 0.6435], ["Al", 0.8254, 0.9716, 0.8964], ["O", 0.2356, 0.4964, 0.6842], ["O", 0.0001, 0.5185, 0.8568], ["Al", 0.6396, 0.7397, 0.7774], ["N", 0.6681, 0.9876, 0.9104], ["O", 0.8158, 0.6663, 0.9636], ["O", 0.9054, 0.8202, 0.8087], ["O", 0.8629, 0.3458, 0.6928], ["N", 0.4974, 0.6283, 0.7499], ["Ta", 0.8424, 0.4718, 0.8853], ["O", 0.9743, 0.9746, 0.6426], ["Ta", 0.7068, 0.3867, 0.7702], ["O", 0.0351, 0.6352, 0.9057], ["N", 0.3201, 0.7974, 0.9056], ["O", 0.4724, 0.4365, 0.8598], ["O", 0.835, 0.8045, 0.6931], ["O", 0.7192, 0.5249, 0.6976], ["O", 0.1397, 0.3143, 0.9635], ["O", 0.6152, 0.6391, 0.8097], ["O", 0.8304, 0.1623, 0.9638], ["O", 0.0338, 0.9664, 0.7537], ["Ta", 0.0469, 0.0857, 0.7224], ["O", 0.1524, 0.8511, 0.6428], ["O", 0.6993, 0.3099, 0.8621], ["Ta", 0.5017, 0.9766, 0.8942], ["O", 0.6236, 0.0228, 0.6971], ["O", 0.2963, 0.3524, 0.7863], ["Ta", 0.1533, 0.108, 0.9324], ["O", 0.1183, 0.0034, 0.6957], ["Ta", 0.6194, 0.1822, 0.8275], ["Ta", 0.3236, 0.394, 0.669], ["O", 0.7223, 0.5115, 0.9114], ["Al", 0.5041, 0.1723, 0.9477], ["O", 0.4754, 0.5179, 0.6436], ["Al", 0.2626, 0.9494, 0.8156], ["Ta", 0.6523, 0.6541, 0.7138], ["O", 0.3212, 0.6682, 0.9634], ["O", 0.8262, 0.9549, 0.859], ["Ta", 0.7853, 0.175, 0.7142], ["O", 0.983, 0.1443, 0.9135], ["N", 0.5642, 0.4067, 0.7523], ["Ta", 0.397, 0.4249, 0.7489], ["O", 0.2838, 0.3028, 0.9116], ["O", 0.02, 0.5181, 0.644], ["O", 0.6627, 0.8395, 0.9648], ["O", 0.771, 0.7422, 0.7507], ["O", 0.4532, 0.4558, 0.704], ["N", 0.983, 0.1327, 0.8074], ["O", 0.8555, 0.6658, 0.6438], ["Ta", 0.6317, 0.514, 0.8356], ["O", 0.6717, 0.8639, 0.6437], ["Ta", 0.8409, 0.4942, 0.6729], ["Ta", 0.3377, 0.4585, 0.8871], ["O", 0.3401, 0.1595, 0.9618], ["Ta", 0.0087, 0.3185, 0.9328], ["Ta", 0.1818, 0.6738, 0.8701], ["O", 0.2147, 0.0805, 0.8243], ["Ta", 0.1872, 0.6825, 0.9366], ["O", 0.7229, 0.9195, 0.7923], ["O", 0.1623, 0.3304, 0.6416], ["O", 0.794, 0.811, 0.9136], ["O", 0.6518, 0.3167, 0.9638], ["O", 0.196, 0.3248, 0.8542], ["O", 0.2061, 0.2668, 0.7264], ["Al", 0.1778, 0.6211, 0.6721], ["O", 0.7088, 0.2431, 0.7432], ["O", 0.1545, 0.8376, 0.7855], ["N", 0.6277, 0.3636, 0.8101], ["O", 0.8006, 0.5993, 0.8567], ["Al", 0.6761, 0.9969, 0.9499], ["O", 0.3345, 0.6926, 0.6428], ["Ta", 0.1789, 0.2315, 0.8189], ["O", 0.15, 0.9834, 0.9069], ["O", 0.493, 0.1315, 0.9106], ["O", 0.0196, 0.4911, 0.9618]]}, "structure_after_r2scan": {"lattice_angstrom": [[9.228, 5.328, 0.0], [-9.228, 5.328, 0.0], [0.0, 0.0, 45.113]], "sites_fractional": [["Si", 0.0049, 0.503, 0.6071], ["Si", 0.1673, 0.8392, 0.6071], ["Si", 0.9981, 0.997, 0.6061], ["Si", 0.1625, 0.3316, 0.6057], ["Si", 0.3334, 0.6708, 0.6065], ["Si", 0.3328, 0.1776, 0.6111], ["Si", 0.497, 0.5043, 0.6075], ["Si", 0.6673, 0.8391, 0.6071], ["Si", 0.4997, 0.001, 0.6083], ["Si", 0.6713, 0.3379, 0.6077], ["Si", 0.8372, 0.6667, 0.6075], ["Si", 0.8341, 0.1693, 0.6068], ["C", 0.1681, 0.6715, 0.5934], ["C", 0.3353, 0.0081, 0.5957], ["C", 0.1653, 0.1654, 0.5936], ["C", 0.3313, 0.502, 0.593], ["C", 0.5006, 0.8354, 0.5932], ["C", 0.5021, 0.3383, 0.5952], ["C", 0.6684, 0.6698, 0.5955], ["C", 0.8338, 0.0017, 0.5926], ["C", 0.6658, 0.1684, 0.5942], ["C", 0.8368, 0.5022, 0.5933], ["C", 0.9994, 0.8329, 0.5927], ["C", 0.9992, 0.3357, 0.5928], ["Si", 0.1667, 0.6674, 0.5516], ["Si", 0.3339, 0.0023, 0.5526], ["Si", 0.1666, 0.1658, 0.5518], ["Si", 0.3329, 0.5004, 0.5514], ["Si", 0.5002, 0.8337, 0.5515], ["Si", 0.4999, 0.3336, 0.5524], ["Si", 0.667, 0.6671, 0.5522], ["Si", 0.8333, 0.0002, 0.5513], ["Si", 0.6661, 0.1667, 0.552], ["Si", 0.8342, 0.5004, 0.5516], ["Si", 0.9997, 0.8329, 0.5513], ["Si", 0.9996, 0.3337, 0.5514], ["C", 0.1667, 0.5, 0.5378], ["C", 0.3333, 0.8333, 0.5378], ["C", 0.1667, 1.0, 0.5378], ["C", 0.3333, 0.3333, 0.5378], ["C", 0.5, 0.6667, 0.5378], ["C", 0.5, 0.1667, 0.5378], ["C", 0.6667, 0.5, 0.5378], ["C", 0.8333, 0.8333, 0.5378], ["C", 0.6667, 1.0, 0.5378], ["C", 0.8333, 0.3333, 0.5378], ["C", 0.0, 0.6667, 0.5378], ["C", 0.0, 0.1667, 0.5378], ["Si", 0.1667, 0.5, 0.4958], ["Si", 0.3333, 0.8333, 0.4958], ["Si", 0.1667, 1.0, 0.4958], ["Si", 0.3333, 0.3333, 0.4958], ["Si", 0.5, 0.6667, 0.4958], ["Si", 0.5, 0.1667, 0.4958], ["Si", 0.6667, 0.5, 0.4958], ["Si", 0.8333, 0.8333, 0.4958], ["Si", 0.6667, 1.0, 0.4958], ["Si", 0.8333, 0.3333, 0.4958], ["Si", 0.0, 0.6667, 0.4958], ["Si", 0.0, 0.1667, 0.4958], ["C", 0.1667, 0.6667, 0.4819], ["C", 0.3333, 0.0, 0.4819], ["C", 0.1667, 0.1667, 0.4819], ["C", 0.3333, 0.5, 0.4819], ["C", 0.5, 0.8333, 0.4819], ["C", 0.5, 0.3333, 0.4819], ["C", 0.6667, 0.6667, 0.4819], ["C", 0.8333, 0.0, 0.4819], ["C", 0.6667, 0.1667, 0.4819], ["C", 0.8333, 0.5, 0.4819], ["C", 0.0, 0.8333, 0.4819], ["C", 0.0, 0.3333, 0.4819], ["Si", 0.1667, 0.6667, 0.44], ["Si", 0.3333, 0.0, 0.44], ["Si", 0.1667, 0.1667, 0.44], ["Si", 0.3333, 0.5, 0.44], ["Si", 0.5, 0.8333, 0.44], ["Si", 0.5, 0.3333, 0.44], ["Si", 0.6667, 0.6667, 0.44], ["Si", 0.8333, 0.0, 0.44], ["Si", 0.6667, 0.1667, 0.44], ["Si", 0.8333, 0.5, 0.44], ["Si", 0.0, 0.8333, 0.44], ["Si", 0.0, 0.3333, 0.44], ["C", 1.0, 0.5, 0.4262], ["C", 0.1667, 0.8333, 0.4262], ["C", 0.0, 0.0, 0.4262], ["C", 0.1667, 0.3333, 0.4262], ["C", 0.3333, 0.6667, 0.4262], ["C", 0.3333, 0.1667, 0.4262], ["C", 0.5, 0.5, 0.4262], ["C", 0.6667, 0.8333, 0.4262], ["C", 0.5, 1.0, 0.4262], ["C", 0.6667, 0.3333, 0.4262], ["C", 0.8333, 0.6667, 0.4262], ["C", 0.8333, 0.1667, 0.4262], ["Si", 1.0, 0.5, 0.3842], ["Si", 0.1667, 0.8333, 0.3842], ["Si", 0.0, 0.0, 0.3842], ["Si", 0.1667, 0.3333, 0.3842], ["Si", 0.3333, 0.6667, 0.3842], ["Si", 0.3333, 0.1667, 0.3842], ["Si", 0.5, 0.5, 0.3842], ["Si", 0.6667, 0.8333, 0.3842], ["Si", 0.5, 1.0, 0.3842], ["Si", 0.6667, 0.3333, 0.3842], ["Si", 0.8333, 0.6667, 0.3842], ["Si", 0.8333, 0.1667, 0.3842], ["C", 0.1667, 0.6667, 0.3702], ["C", 0.3333, 0.0, 0.3702], ["C", 0.1667, 0.1667, 0.3702], ["C", 0.3333, 0.5, 0.3702], ["C", 0.5, 0.8333, 0.3702], ["C", 0.5, 0.3333, 0.3702], ["C", 0.6667, 0.6667, 0.3702], ["C", 0.8333, 0.0, 0.3702], ["C", 0.6667, 0.1667, 0.3702], ["C", 0.8333, 0.5, 0.3702], ["C", 0.0, 0.8333, 0.3702], ["C", 0.0, 0.3333, 0.3702], ["H", 0.1667, 0.6667, 0.3465], ["H", 0.3333, 0.0, 0.3465], ["H", 0.1667, 0.1667, 0.3465], ["H", 0.3333, 0.5, 0.3465], ["H", 0.5, 0.8333, 0.3465], ["H", 0.5, 0.3333, 0.3465], ["H", 0.6667, 0.6667, 0.3465], ["H", 0.8333, 0.0, 0.3465], ["H", 0.6667, 0.1667, 0.3465], ["H", 0.8333, 0.5, 0.3465], ["H", 0.0, 0.8333, 0.3465], ["H", 0.0, 0.3333, 0.3465], ["Si", 0.0005, 0.4951, 0.999], ["Si", 0.1628, 0.8269, 0.0], ["Si", 0.9999, 0.9956, 0.999], ["Si", 0.1627, 0.3272, 0.9998], ["Si", 0.3309, 0.663, 0.9999], ["Si", 0.3303, 0.1639, 0.9999], ["Si", 0.503, 0.501, 0.9988], ["Si", 0.6663, 0.8299, 0.0013], ["Si", 0.5006, 0.998, 0.0017], ["Si", 0.6643, 0.33, 0.9996], ["Si", 0.8308, 0.6649, 0.9996], ["Si", 0.8339, 0.1642, 0.0013], ["C", 0.1645, 0.6621, 0.014], ["C", 0.3314, 0.9966, 0.013], ["C", 0.1667, 0.1646, 0.0139], ["C", 0.3322, 0.4965, 0.0124], ["C", 0.4975, 0.83, 0.0141], ["C", 0.498, 0.3313, 0.0134], ["C", 0.6662, 0.6649, 0.0147], ["C", 0.8335, 0.9979, 0.0143], ["C", 0.667, 0.165, 0.0146], ["C", 0.8335, 0.4971, 0.0123], ["C", 0.9989, 0.8288, 0.0138], ["C", 0.9989, 0.3308, 0.0141], ["Si", 0.1657, 0.6655, 0.0557], ["Si", 0.3326, 0.9993, 0.0556], ["Si", 0.1671, 0.1666, 0.0556], ["Si", 0.3332, 0.4991, 0.0551], ["Si", 0.4992, 0.8325, 0.056], ["Si", 0.4993, 0.3332, 0.0554], ["Si", 0.6667, 0.6664, 0.0559], ["Si", 0.8337, 0.9996, 0.0558], ["Si", 0.6669, 0.1665, 0.0561], ["Si", 0.8336, 0.4995, 0.0551], ["Si", 0.9996, 0.8322, 0.0555], ["Si", 0.9997, 0.333, 0.0559], ["C", 0.1667, 0.5, 0.0696], ["C", 0.3333, 0.8333, 0.0696], ["C", 0.1667, 1.0, 0.0696], ["C", 0.3333, 0.3333, 0.0696], ["C", 0.5, 0.6667, 0.0696], ["C", 0.5, 0.1667, 0.0696], ["C", 0.6667, 0.5, 0.0696], ["C", 0.8333, 0.8333, 0.0696], ["C", 0.6667, 1.0, 0.0696], ["C", 0.8333, 0.3333, 0.0696], ["C", 0.0, 0.6667, 0.0696], ["C", 0.0, 0.1667, 0.0696], ["Si", 0.1667, 0.5, 0.1116], ["Si", 0.3333, 0.8333, 0.1116], ["Si", 0.1667, 1.0, 0.1116], ["Si", 0.3333, 0.3333, 0.1116], ["Si", 0.5, 0.6667, 0.1116], ["Si", 0.5, 0.1667, 0.1116], ["Si", 0.6667, 0.5, 0.1116], ["Si", 0.8333, 0.8333, 0.1116], ["Si", 0.6667, 1.0, 0.1116], ["Si", 0.8333, 0.3333, 0.1116], ["Si", 0.0, 0.6667, 0.1116], ["Si", 0.0, 0.1667, 0.1116], ["C", 0.1667, 0.6667, 0.1256], ["C", 0.3333, 0.0, 0.1256], ["C", 0.1667, 0.1667, 0.1256], ["C", 0.3333, 0.5, 0.1256], ["C", 0.5, 0.8333, 0.1256], ["C", 0.5, 0.3333, 0.1256], ["C", 0.6667, 0.6667, 0.1256], ["C", 0.8333, 0.0, 0.1256], ["C", 0.6667, 0.1667, 0.1256], ["C", 0.8333, 0.5, 0.1256], ["C", 0.0, 0.8333, 0.1256], ["C", 0.0, 0.3333, 0.1256], ["Si", 0.1667, 0.6667, 0.1675], ["Si", 0.3333, 0.0, 0.1675], ["Si", 0.1667, 0.1667, 0.1675], ["Si", 0.3333, 0.5, 0.1675], ["Si", 0.5, 0.8333, 0.1675], ["Si", 0.5, 0.3333, 0.1675], ["Si", 0.6667, 0.6667, 0.1675], ["Si", 0.8333, 0.0, 0.1675], ["Si", 0.6667, 0.1667, 0.1675], ["Si", 0.8333, 0.5, 0.1675], ["Si", 0.0, 0.8333, 0.1675], ["Si", 0.0, 0.3333, 0.1675], ["C", 1.0, 0.5, 0.1813], ["C", 0.1667, 0.8333, 0.1813], ["C", 0.0, 0.0, 0.1813], ["C", 0.1667, 0.3333, 0.1813], ["C", 0.3333, 0.6667, 0.1813], ["C", 0.3333, 0.1667, 0.1813], ["C", 0.5, 0.5, 0.1813], ["C", 0.6667, 0.8333, 0.1813], ["C", 0.5, 1.0, 0.1813], ["C", 0.6667, 0.3333, 0.1813], ["C", 0.8333, 0.6667, 0.1813], ["C", 0.8333, 0.1667, 0.1813], ["Si", 1.0, 0.5, 0.2233], ["Si", 0.1667, 0.8333, 0.2233], ["Si", 0.0, 0.0, 0.2233], ["Si", 0.1667, 0.3333, 0.2233], ["Si", 0.3333, 0.6667, 0.2233], ["Si", 0.3333, 0.1667, 0.2233], ["Si", 0.5, 0.5, 0.2233], ["Si", 0.6667, 0.8333, 0.2233], ["Si", 0.5, 1.0, 0.2233], ["Si", 0.6667, 0.3333, 0.2233], ["Si", 0.8333, 0.6667, 0.2233], ["Si", 0.8333, 0.1667, 0.2233], ["C", 0.1667, 0.6667, 0.2372], ["C", 0.3333, 0.0, 0.2372], ["C", 0.1667, 0.1667, 0.2372], ["C", 0.3333, 0.5, 0.2372], ["C", 0.5, 0.8333, 0.2372], ["C", 0.5, 0.3333, 0.2372], ["C", 0.6667, 0.6667, 0.2372], ["C", 0.8333, 0.0, 0.2372], ["C", 0.6667, 0.1667, 0.2372], ["C", 0.8333, 0.5, 0.2372], ["C", 0.0, 0.8333, 0.2372], ["C", 0.0, 0.3333, 0.2372], ["H", 0.1667, 0.6667, 0.2609], ["H", 0.3333, 0.0, 0.2609], ["H", 0.1667, 0.1667, 0.2609], ["H", 0.3333, 0.5, 0.2609], ["H", 0.5, 0.8333, 0.2609], ["H", 0.5, 0.3333, 0.2609], ["H", 0.6667, 0.6667, 0.2609], ["H", 0.8333, 0.0, 0.2609], ["H", 0.6667, 0.1667, 0.2609], ["H", 0.8333, 0.5, 0.2609], ["H", 0.0, 0.8333, 0.2609], ["H", 0.0, 0.3333, 0.2609], ["O", 0.8775, 0.5577, 0.7685], ["Ta", 0.4897, 0.8433, 0.6733], ["Ta", 0.676, 0.6266, 0.9325], ["O", 0.8619, 0.3263, 0.9109], ["Al", 0.8444, 0.0118, 0.6573], ["Al", 0.8388, 0.0848, 0.7846], ["N", 0.0181, 0.9942, 0.9628], ["Al", 0.8612, 0.9272, 0.8243], ["O", 0.1648, 0.8068, 0.9632], ["O", 0.4495, 0.0409, 0.8061], ["O", 0.5688, 0.7353, 0.6941], ["Ta", 0.0095, 0.8111, 0.6734], ["O", 0.5199, 0.0142, 0.9641], ["O", 0.4998, 0.5788, 0.9072], ["O", 0.3039, 0.5869, 0.8626], ["O", 0.8396, 0.1582, 0.6423], ["O", 0.231, 0.8067, 0.8437], ["O", 0.7609, 0.1812, 0.8004], ["O", 0.3193, 0.7738, 0.6923], ["O", 0.3315, 0.2182, 0.6467], ["Ta", 0.9691, 0.7681, 0.7744], ["O", 0.5229, 0.5173, 0.9632], ["O", 0.8842, 0.114, 0.7462], ["O", 0.9039, 0.0816, 0.6935], ["O", 0.5549, 0.0103, 0.8553], ["N", 0.0249, 0.6539, 0.6888], ["O", 0.4961, 0.9812, 0.6443], ["O", 0.1641, 0.4679, 0.9129], ["O", 0.6997, 0.357, 0.6437], ["Al", 0.8209, 0.9623, 0.8969], ["O", 0.2344, 0.4864, 0.685], ["O", 0.9983, 0.5023, 0.8571], ["Al", 0.6354, 0.7165, 0.7791], ["N", 0.663, 0.9797, 0.9106], ["O", 0.8149, 0.6617, 0.9638], ["O", 0.9091, 0.8011, 0.8093], ["O", 0.8606, 0.3353, 0.6944], ["N", 0.4928, 0.6139, 0.7509], ["Ta", 0.8414, 0.4609, 0.885], ["O", 0.9737, 0.9716, 0.6427], ["Ta", 0.7035, 0.3754, 0.7686], ["O", 0.0324, 0.6222, 0.9054], ["N", 0.3159, 0.7851, 0.9056], ["O", 0.4706, 0.4154, 0.8604], ["O", 0.8419, 0.7926, 0.6964], ["O", 0.7212, 0.5137, 0.6975], ["O", 0.1357, 0.3094, 0.9637], ["O", 0.6142, 0.6126, 0.8107], ["O", 0.8281, 0.1591, 0.9638], ["O", 0.029, 0.9483, 0.7531], ["Ta", 0.0407, 0.0667, 0.7216], ["O", 0.1534, 0.846, 0.643], ["O", 0.6898, 0.3059, 0.8607], ["Ta", 0.4962, 0.9678, 0.8947], ["O", 0.6184, 0.0126, 0.6981], ["O", 0.294, 0.3345, 0.7856], ["Ta", 0.1476, 0.095, 0.9325], ["O", 0.1225, 0.9941, 0.6952], ["Ta", 0.6184, 0.1642, 0.8264], ["Ta", 0.3218, 0.3837, 0.6688], ["O", 0.7238, 0.5026, 0.9117], ["Al", 0.4997, 0.1665, 0.9479], ["O", 0.4741, 0.5113, 0.6441], ["Al", 0.2647, 0.9305, 0.8149], ["Ta", 0.6515, 0.6405, 0.7146], ["O", 0.3183, 0.6649, 0.9635], ["O", 0.8259, 0.9418, 0.8597], ["Ta", 0.7823, 0.1608, 0.7151], ["O", 0.9784, 0.1337, 0.9138], ["N", 0.5631, 0.3998, 0.7508], ["Ta", 0.3912, 0.4115, 0.7481], ["O", 0.2771, 0.2896, 0.9122], ["O", 0.0176, 0.5101, 0.644], ["O", 0.6608, 0.8381, 0.9653], ["O", 0.7648, 0.7211, 0.752], ["O", 0.4528, 0.4467, 0.7038], ["N", 0.9868, 0.1087, 0.8076], ["O", 0.8549, 0.6602, 0.6445], ["Ta", 0.6311, 0.487, 0.8365], ["O", 0.673, 0.8624, 0.6441], ["Ta", 0.8407, 0.4806, 0.6727], ["Ta", 0.3353, 0.443, 0.8868], ["O", 0.336, 0.1542, 0.9621], ["Ta", 0.0058, 0.3101, 0.9327], ["Ta", 0.1814, 0.6581, 0.8703], ["O", 0.2241, 0.0658, 0.8246], ["Ta", 0.1821, 0.6773, 0.9375], ["O", 0.7236, 0.8964, 0.7938], ["O", 0.1627, 0.3287, 0.6414], ["O", 0.7876, 0.802, 0.9143], ["O", 0.6464, 0.3113, 0.9639], ["O", 0.1957, 0.3057, 0.8537], ["O", 0.1975, 0.2498, 0.7257], ["Al", 0.1788, 0.6119, 0.6723], ["O", 0.7032, 0.2231, 0.7446], ["O", 0.1558, 0.8217, 0.7849], ["N", 0.6242, 0.342, 0.8078], ["O", 0.802, 0.5897, 0.8568], ["Al", 0.6731, 0.9937, 0.9501], ["O", 0.3336, 0.6845, 0.6432], ["Ta", 0.1823, 0.2124, 0.8187], ["O", 0.1429, 0.9661, 0.908], ["O", 0.4852, 0.1213, 0.9111], ["O", 0.0182, 0.4877, 0.9617]]}, "definitions": "The barrier for holes is the channel's valence edge less the insulator's, and that for electrons is the insulator's conduction edge less the channel's. By our own rule, the glass's valence edge passes over one filled level for every 20 anions, which in oxides usually puts it 0.2 to 0.7 eV under the highest, and with nitrogen can put it further. Its conduction edge passes over up to as many empty levels that are spread over fewer than ten atoms.", "run_times": ["r²SCAN and HSE06 on the channel's crystal (8 atoms): 8 s on 16 vCPUs (Intel Xeon).", "melt, quench and vibrations of the glass with PET-MAD, 6 runs (102 atoms): 2,187 to 3,170 s each on 4 vCPUs (AMD EPYC).", "r²SCAN relaxation of the glass in the DFT code, 6 runs (102 atoms): 123 to 400 s each on 16 vCPUs (AMD EPYC, Intel Xeon).", "levels of the glass in the DFT code, once with HSE06 and twice with dielectric-dependent PBE0, 6 runs (102 atoms): 228 to 389 s each on 16 vCPUs (AMD EPYC, Intel Xeon).", "melt and quench of the insulator on the channel with PET-MAD, 10 runs (272 atoms): 1,093 to 1,656 s each on 16 vCPUs (AMD EPYC, Intel Xeon).", "r²SCAN relaxation of the stack in the DFT code, 10 runs (368 atoms): 179 to 360 s each on 16 vCPUs (AMD EPYC, Intel Xeon)."]}